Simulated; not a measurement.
{"formula": "La2Mg4CoPd", "space_group": "Amm2", "property": "Bader charges", "method": {"name": "r²SCAN, with Bader's analysis of the density", "program": "our DFT code", "known_error": "In our tests on over 100 crystals, our DFT code's and VASP's mean charges of an element differed by 0.01 e in the median, and by about 0.3 e at most, in perchlorates, where our DFT code's match a calculation with all the electrons."}, "notes": ["Sites are numbered by element in the order of the structure's list, and are given only where an element's atoms differ by 0.05 e or more.", "A Bader charge is not an oxidation state: in a salt it's usually smaller, and in an alloy it also counts how the atoms share the space.", "Our own script averages the atoms' charges, and gives any maximum of the density on a bond between two like atoms of a non-metal or metalloid to those atoms.", "Electrons between the atoms, as in an electride, count as an atom's unless the density has a maximum there.", "The remaining notes are on the crystal's structure and ground state.", "r²SCAN puts the magnetic metals Cr, Fe and Co too low in energy beside many of their compounds, so one that has been made can seem unstable, most of all where that element is among its competing phases.", "r²SCAN can give a metal moments that are too large, or that the real one lacks, and can choose the wrong order."], "structure": {"cell": {"a": 8.497, "b": 4.268, "c": 10.397}, "sites": [["La", "2a", 0, 0, 0], ["La", "2b", 0.5, 0, 0.1159], ["Mg", "4c", 0.1945, 0, 0.7135], ["Mg", "4c", 0.3041, 0, 0.4025], ["Co", "2a", 0, 0, 0.2841], ["Pd", "2b", 0.5, 0, 0.832]], "relaxed_in": "r²SCAN", "starting_structure": "a calculated one from the Open Quantum Materials Database"}, "values": {"mean_charges_e": {"La": 1.08, "Mg": 0.93, "Co": -2.88, "Pd": -3.01}, "charges_of_unlike_sites_e": {"La1": 1.0, "La2": 1.16, "Mg1": 0.96, "Mg2": 0.91}, "mean_basin_volumes_Å3": {"La": 27.4, "Mg": 13.1, "Co": 40.0, "Pd": 41.3}}, "ground_state": {"method": "r²SCAN", "program": "our DFT code", "energy_above_hull_meV_per_atom": 58, "magnetic_order": "ferromagnetic"}, "run_times": {"this_property": ["Our DFT code, r²SCAN single point with Bader charges (8 atoms, 600 k-points, spin-polarised): 1.7 min on 16 vCPUs (AMD EPYC)."]}}